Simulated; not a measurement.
{"formula": "Ho3Rh3Ga8", "space_group": "Immm", "property": "Bader charges", "method": {"name": "r²SCAN, with Bader's analysis of the density", "program": "our DFT code", "known_error": "In our tests on ten compounds of lanthanides with 4f in the core, our DFT code's charge on the lanthanide was 0.03 to 0.08 e higher than VASP's, and no other element's differed by more."}, "notes": ["Sites are numbered by element in the order of the structure's list, and are given only where an element's atoms differ by 0.05 e or more.", "A Bader charge is not an oxidation state: in a salt it's usually smaller, and in an alloy it also counts how the atoms share the space.", "Our own script averages the atoms' charges, and gives any maximum of the density on a bond between two like atoms of a non-metal or metalloid to those atoms.", "Electrons between the atoms, as in an electride, count as an atom's unless the density has a maximum there.", "The remaining notes are on the crystal's structure and ground state.", "Ho is calculated as trivalent, with its 4f electrons held in the core, so their moment and levels are left out. Its PAW file is pslibrary's, regenerated with an added f projector that was set by agreement with VASP."], "values": {"mean_charges_e": {"Ho": 1.6, "Rh": -0.97, "Ga": -0.23}, "charges_of_unlike_sites_e": {"Rh1": -0.86, "Rh2": -1.02, "Ga1": -0.08, "Ga2": -0.39}, "mean_basin_volumes_Å3": {"Ho": 16.2, "Rh": 19.3, "Ga": 17.5}}, "structure": {"cell": {"a": 4.152, "b": 9.697, "c": 12.24}, "sites": [["Ho", "2a", 0, 0, 0], ["Ho", "4i", 0, 0, 0.3305], ["Rh", "2d", 0.5, 0, 0.5], ["Rh", "4h", 0, 0.2225, 0.5], ["Ga", "8l", 0, 0.2826, 0.1228], ["Ga", "8l", 0, 0.3699, 0.3296]], "relaxed_in": "r²SCAN", "starting_structure": "a calculated one from the Materials Project"}, "ground_state": {"method": "r²SCAN", "program": "our DFT code", "energy_above_hull_meV_per_atom": 38, "magnetic_order_without_4f_moments": "none"}, "run_times": {"this_property": ["Our DFT code, r²SCAN single point with Bader charges (14 atoms, 375 k-points): 23 s on 16 vCPUs (AMD EPYC)."]}}